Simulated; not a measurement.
{"material": "amorphous TiO₂", "defect": "Ag in place of Ti", "method": "These results are calculated by density functional theory, in the hybrid HSE06 unless a key names another functional. The film is modelled by 6 periodic cells, with no surface, which were chosen from 8 for a low energy and a wide gap. First the learned potential PET-MAD-S 1.6 quenched them from the melt at about 50 K/ps, with springs to keep hot anions from pairing. r²SCAN then aged each by keeping whichever of over 100 local disturbances lowered it, and r²SCAN+rVV10 relaxed it to zero stress. Plain r²SCAN then relaxed its atoms once more. Each site is a random Ti atom of a cell. The film only relaxes about the defect, and isn't melted or annealed with it, so an impurity that was there during growth may be bonded otherwise. Our plane-wave PAW DFT code relaxed each charge at fixed volume and spin, first in r²SCAN (500 eV) from distorted starts and from the neighbouring charges' structures, and then in HSE06 (450 eV) from the best of those, at Γ. Spin–orbit coupling and zero-point motion are left out. Charged cells have Kumagai and Oba's correction, and vertical levels that of Gake et al., both in our own code, with the film's dielectric constants from perturbation theory in r²SCAN, at Γ in one to three of its cells.", "known_error": "In our tests, mostly on vacancies, H and main-group guests in oxides and nitrides, a site's thermodynamic level in HSE06 moved by 0.05 eV in VASP at the same structures (root mean square), by 0.2 in a cell four times as large, and by 0.2 with 60% more starts, which moved a mean of six sites by 0.1. Most hardly moved, and a few by 1 eV or more. Those starts moved HSE06's vertical levels by 0.4 eV, and formation energies in both HSE06 and r²SCAN by 0.2, apart from two sites in Si₃N₄. Where we compared them, HSE06's gaps of such cells lay from about 1.5 eV under measured ones (SiO₂ and AlN) to about 1 over (Nb₂O₅), so whether a level near an edge is in a real film's gap isn't settled.", "check_against_measurements": "In HSE06, eleven vertical levels in amorphous oxides were 0.9 eV from measured absorption, photoemission and detrapping energies (root mean square), which misses our bar of 0.6, though an absorption also has the attraction that these leave out. The error in a change was 1.2 eV, against 2.1 for predicting none. HSE06's thermodynamic levels in two silicate glasses failed against redox potentials in melts: under 80% of pairs were in order, and changes were worse than predicting none. A melt compensates each charge and these cells don't, and the errors follow the defect's charge, by about 1 eV for each unit.", "definitions": "A level is the Fermi level at which two relaxed charges are equal in energy, whatever barrier lies between them. A vertical level keeps the atoms of its first charge, and has no attraction between electron and hole. Each method's edges are its own highest filled and lowest empty levels of the same cell with nothing added. They can be tail states, and they and the film's own traps can lie on the miscoordinated atoms that a fast quench leaves. U is the level at which a charge gains an electron less that at which it loses one. It is given only at sites where every carrier is on or beside the defect, and the spin on the Ag changes in both steps with no bond between anions made or broken, so its mean needn't be the difference of the mean levels. A carrier counts as spread if under about half of it lies in a sphere of 15 atoms' volume. So small a cell can't hold a shallow, hydrogen-like state. A state with no unpaired electron is spin-restricted. Each method has its own state of each charge, which is the lowest that it found, except that one with a spread carrier has to be 0.7 eV lower to count, and one with a carrier trapped elsewhere 0.5 eV. Charges that weren't tried can be lower, as the film itself can trap further carriers. A bond is any contact within 0.45 Å of the covalent radii's sum that no third atom bridges at over 80°. Formation energies have the Fermi level at the method's own valence edge, and exchange atoms with fcc Ag and ω-Ti. They leave out what the glass itself gained, where undoing the defect shows a gain. If the Ag held all the change, its formal valence would be the charge plus 4. An atom's spin or share is that in its Voronoi cell.", "charges_tried": ["0", "−1", "−2", "−3"], "site": "5 of 6", "place_angstrom": [3.72, 4.79, 10.17], "bonds_of_the_Ti_that_was_there_in_r2scan": "O at 1.83, O at 1.92, O at 1.94, O at 2.04, O at 2.07, O at 2.13 Å", "the_host_cells_atoms_by_number_of_bonds_in_r2scan": {"O": {"2": 16, "3": 49, "4": 7}, "Ti": {"5": 12, "6": 21, "7": 3}}, "structure_before_relaxing_made_from_the_r2scan_host": {"lattice_angstrom": [[10.598, 0.088, -0.123], [0.089, 10.547, -0.091], [-0.128, -0.089, 11.126]], "positions_angstrom": {"O1": [3.13, 9.48, 5.54], "O2": [3.75, 8.34, 9.42], "O3": [0.63, 1.91, 8.08], "O4": [7.34, 2.26, 3.4], "O5": [7.53, 2.37, 9.15], "O6": [6.27, 10.16, 5.37], "O7": [8.81, 9.53, 0.02], "O8": [8.12, 7.13, 4.63], "O9": [8.92, 0.26, 5.01], "O10": [9.63, 1.46, 10.42], "O11": [5.44, 4.07, 9.72], "O12": [1.95, 5.38, 2.14], "O13": [6.67, 7.08, 6.96], "O14": [5.39, 8.2, 3.67], "O15": [3.64, 4.04, 0.66], "O16": [0.79, 0.66, 3.8], "O17": [9.02, 5.43, 6.49], "O18": [6.1, 1.52, 6.97], "O19": [10.34, 7.64, 5.94], "O20": [7.91, 5.31, 10.35], "O21": [2.17, 3.1, 3.22], "O22": [5.11, 6.12, 11.08], "O23": [2.23, 6.89, 5.01], "O24": [5.13, 3.42, 3.04], "O25": [3.52, 4.98, 4.67], "O26": [7.21, 5.79, 2.03], "O27": [8.35, 9.03, 6.47], "O28": [0.64, 10.0, 6.58], "O29": [6.01, 10.56, 2.42], "O30": [3.5, 0.93, 7.66], "O31": [9.66, 4.08, 8.82], "O32": [0.9, 4.98, 6.38], "O33": [2.56, 6.31, 10.87], "O34": [4.18, 6.16, 2.51], "O35": [1.37, 2.35, 0.89], "O36": [4.38, 1.67, 1.07], "O37": [5.25, 1.43, 9.38], "O38": [9.12, 7.21, 8.45], "O39": [0.69, 5.95, 9.11], "O40": [3.6, 5.98, 8.48], "O41": [7.16, 1.04, 0.64], "O42": [3.0, 0.09, 2.86], "O43": [9.89, 7.13, 0.0], "O44": [0.43, 8.78, 4.14], "O45": [6.05, 5.76, 4.3], "O46": [0.76, 10.27, 1.14], "O47": [2.78, 3.23, 9.5], "O48": [1.81, 7.35, 7.38], "O49": [5.58, 9.85, 10.35], "O50": [8.08, 4.43, 4.51], "O51": [7.53, 10.13, 8.44], "O52": [6.28, 7.63, 9.26], "O53": [3.29, 3.84, 7.0], "O54": [4.33, 6.8, 6.23], "O55": [10.52, 4.6, 0.42], "O56": [8.95, 1.49, 7.19], "O57": [2.75, 0.55, 10.2], "O58": [6.61, 8.27, 1.22], "O59": [4.0, 8.55, 0.94], "O60": [9.91, 2.73, 2.27], "O61": [2.97, 8.24, 3.13], "O62": [1.12, 8.0, 1.58], "O63": [0.93, 8.61, 9.83], "O64": [8.27, 8.79, 3.0], "O65": [1.73, 1.91, 5.9], "O66": [6.5, 4.29, 7.0], "O67": [9.08, 0.44, 2.24], "O68": [4.9, 9.3, 7.54], "O69": [9.97, 2.68, 5.0], "O70": [6.81, 3.5, 1.24], "O71": [4.1, 1.34, 4.84], "O72": [-0.13, 4.94, 3.57], "Ti73": [7.53, 0.26, 6.55], "Ti74": [-0.62, 4.42, 5.19], "Ti75": [2.81, 5.58, 6.51], "Ti76": [0.62, 4.04, 2.14], "Ti77": [2.39, 1.54, 4.17], "Ti78": [2.83, 2.16, 11.14], "Ti79": [10.36, 1.41, 0.96], "Ti80": [6.63, 4.93, 0.08], "Ti81": [4.56, 0.14, 6.1], "Ti82": [7.0, 7.32, 3.13], "Ti83": [5.91, 1.85, 1.92], "Ti84": [4.88, 7.5, 7.9], "Ti85": [9.0, 1.65, 3.63], "Ti86": [9.2, 8.66, 4.8], "Ti87": [9.77, 5.48, 10.18], "Ti88": [9.52, 2.36, 8.8], "Ti89": [4.16, 10.36, 9.14], "Ti90": [2.43, 2.4, 7.66], "Ti91": [1.58, 8.54, 5.8], "Ti92": [6.8, 0.66, 9.95], "Ti93": [6.84, 4.29, 3.14], "Ti94": [7.78, 9.87, 1.47], "Ti95": [1.46, 9.57, 2.8], "Ti96": [2.67, 6.98, 1.54], "Ti97": [10.57, 8.75, 0.02], "Ti98": [10.46, 6.39, 7.28], "Ti99": [7.19, 5.58, 5.88], "Ti100": [4.5, 9.42, 2.48], "Ti101": [0.01, 1.09, 6.36], "Ti102": [2.07, 7.3, 9.3], "Ti103": [7.72, 8.19, 8.07], "Ti104": [3.97, 6.92, 4.31], "Ti105": [6.11, 2.94, 8.19], "Ti106": [3.55, 4.41, 2.94], "Ti107": [5.35, 7.99, 10.91], "Ag108": [3.72, 4.79, 10.17]}}, "gap_in_hse06_ev": 4.22, "gap_in_r2scan_ev": 2.98, "levels": [{"charges": "0/−1", "above_valence_edge_in_hse06_ev": 2.14, "below_conduction_edge_in_hse06_ev": 2.08, "above_valence_edge_in_r2scan_ev": 1.04}, {"charges": "−1/−2", "above_valence_edge_in_hse06_ev": 1.59, "below_conduction_edge_in_hse06_ev": 2.62, "above_valence_edge_in_r2scan_ev": 1.07}, {"charges": "−2/−3", "above_valence_edge_in_hse06_ev": 2.03, "below_conduction_edge_in_hse06_ev": 2.18, "above_valence_edge_in_r2scan_ev": 1.47}, {"charges": "0/−2", "above_valence_edge_in_hse06_ev": 1.87, "below_conduction_edge_in_hse06_ev": 2.35, "above_valence_edge_in_r2scan_ev": 1.06}], "vertical_levels": [{"from_charge": "0", "to_charge": "−1", "above_valence_edge_in_hse06_ev": 2.66, "below_conduction_edge_in_hse06_ev": 1.56}, {"from_charge": "−1", "to_charge": "−2", "above_valence_edge_in_hse06_ev": 2.73, "below_conduction_edge_in_hse06_ev": 1.49}, {"from_charge": "−2", "to_charge": "−1", "above_valence_edge_in_hse06_ev": 0.6, "below_conduction_edge_in_hse06_ev": 3.62}, {"from_charge": "−2", "to_charge": "−3", "above_valence_edge_in_hse06_ev": 3.24, "below_conduction_edge_in_hse06_ev": 0.98}, {"from_charge": "−3", "to_charge": "−2", "above_valence_edge_in_hse06_ev": 0.84, "below_conduction_edge_in_hse06_ev": 3.38}], "u_by_charge_in_hse06_ev": {"−2": 0.44}, "states_in_hse06": [{"charge": "0", "unpaired_electrons": 1, "carriers": "on or beside the defect", "lowest_of_the_charges_tried_at_fermi_levels": "below 1.87 eV", "formation_energy_in_r2scan_ev": 10.73, "bonds_of_the_added_Ag": "O at 2.11, O at 2.13, O at 2.14, O at 2.34, O at 2.38, O at 2.56 Å", "new_bonds_between_anions": ["O15–O36 at 1.43 Å"], "atoms_with_most_spin": [{"atom": "Ag108", "spin": 0.5}, {"atom": "O40", "spin": 0.14, "from_the_added_atom_angstrom": 2.1, "bonds": "Ti at 2.00, Ti at 2.05, Ag at 2.13, Ti at 2.18 Å"}, {"atom": "O11", "spin": 0.11, "from_the_added_atom_angstrom": 2.1, "bonds": "Ti at 1.87, Ti at 1.92, Ag at 2.11 Å"}], "other_minima": [{"uncorrected_energy_over_this_in_hse06_ev": 0.98, "unpaired_electrons": 1}, {"uncorrected_energy_over_this_in_hse06_ev": 1.15, "unpaired_electrons": 3}, {"uncorrected_energy_over_this_in_hse06_ev": 1.82, "unpaired_electrons": 1}], "unpaired_electrons_tried_in_either_method": [1, 3], "starts": {"HSE06": 6, "r²SCAN": 19}, "largest_force_ev_per_angstrom": 0.019, "relaxed_positions_of_atoms_that_moved_over_0.15_angstrom": {"O3": [0.57, 1.79, 8.01], "O11": [5.52, 4.0, 9.57], "O12": [2.08, 5.22, 2.03], "O15": [3.77, 3.57, 0.88], "O22": [5.42, 6.21, 11.24], "O26": [7.41, 5.98, 2.2], "O29": [5.76, 10.81, 2.36], "O31": [9.78, 3.98, 8.88], "O36": [4.44, 2.31, 0.86], "O40": [3.57, 6.07, 8.36], "O47": [2.44, 2.81, 9.52], "O53": [3.19, 3.83, 7.11], "O57": [2.88, 0.27, 10.41], "O58": [6.4, 8.49, 1.41], "O70": [6.84, 3.7, 1.27], "Ti78": [2.63, 1.94, 11.03], "Ti80": [6.63, 4.85, -0.16], "Ti83": [6.06, 2.0, 2.02], "Ti93": [6.9, 4.5, 3.14]}}, {"charge": "−1", "unpaired_electrons": 0, "carriers": "on or beside the defect", "formation_energy_in_r2scan_ev": 11.77, "correction_included_in_hse06_ev": -0.02, "bonds_of_the_added_Ag": "O at 1.90, O at 2.02, O at 2.08, O at 2.19, O at 2.28 Å", "other_minima": [{"uncorrected_energy_over_this_in_hse06_ev": 0.05, "unpaired_electrons": 2}], "unpaired_electrons_tried_in_either_method": [0, 2], "starts": {"HSE06": 2, "r²SCAN": 22}, "largest_force_ev_per_angstrom": 0.025, "relaxed_positions_of_atoms_that_moved_over_0.15_angstrom": {"O11": [5.5, 4.02, 9.51], "O15": [3.65, 3.89, 0.5], "O22": [5.33, 6.17, 11.2], "O26": [7.4, 5.87, 2.2], "O33": [2.52, 6.48, 10.91], "O40": [3.48, 6.02, 8.39], "O47": [2.6, 2.88, 9.45], "O57": [2.84, 0.37, 10.3], "Ti80": [6.53, 4.8, -0.17], "Ag108": [3.43, 4.82, 10.02]}}, {"charge": "−2", "unpaired_electrons": 1, "carriers": "on or beside the defect", "lowest_of_the_charges_tried_at_fermi_levels": "above 1.87 eV and below 2.03 eV", "formation_energy_in_r2scan_ev": 12.84, "correction_included_in_hse06_ev": 0.02, "bonds_of_the_added_Ag": "O at 2.09, O at 2.16, O at 2.17, O at 2.22, O at 2.39 Å", "atoms_with_most_spin": [{"atom": "Ag108", "spin": 0.5}, {"atom": "O15", "spin": 0.22, "from_the_added_atom_angstrom": 2.1, "bonds": "Ti at 1.88, Ag at 2.09, Ti at 2.17 Å"}], "unpaired_electrons_tried_in_either_method": [1], "starts": {"HSE06": 1, "r²SCAN": 12}, "largest_force_ev_per_angstrom": 0.017, "relaxed_positions_of_atoms_that_moved_over_0.15_angstrom": {"O11": [5.56, 4.0, 9.55], "O15": [3.5, 3.87, 0.8], "O22": [5.31, 6.16, 11.18], "O26": [7.39, 5.83, 2.18], "O33": [2.44, 6.59, 10.95], "O40": [3.51, 6.07, 8.35], "O47": [2.6, 2.83, 9.51], "O57": [2.87, 0.37, 10.35], "Ti80": [6.56, 4.82, -0.15], "Ag108": [3.38, 4.82, 10.11]}}, {"charge": "−3", "unpaired_electrons": 0, "carriers": "on or beside the defect", "lowest_of_the_charges_tried_at_fermi_levels": "above 2.03 eV", "formation_energy_in_r2scan_ev": 14.31, "correction_included_in_hse06_ev": 0.1, "bonds_of_the_added_Ag": "O at 2.26, O at 2.29, O at 2.31, O at 2.38, O at 2.48 Å", "unpaired_electrons_tried_in_either_method": [0, 2], "starts": {"HSE06": 1, "r²SCAN": 11}, "largest_force_ev_per_angstrom": 0.036, "relaxed_positions_of_atoms_that_moved_over_0.15_angstrom": {"O11": [5.6, 4.01, 9.54], "O12": [1.83, 5.52, 2.37], "O15": [2.96, 3.77, 1.19], "O21": [2.15, 3.08, 3.45], "O22": [5.35, 6.17, 11.2], "O26": [7.42, 5.86, 2.17], "O33": [2.43, 6.54, 10.99], "O35": [1.24, 2.1, 1.04], "O36": [4.55, 1.86, 0.87], "O40": [3.56, 6.16, 8.28], "O47": [2.44, 2.75, 9.6], "O48": [1.69, 7.49, 7.41], "O53": [3.17, 3.84, 7.14], "O55": [10.73, 4.56, 0.36], "O57": [2.89, 0.31, 10.44], "O72": [-0.08, 4.76, 3.54], "Ti76": [0.87, 3.89, 2.02], "Ti78": [2.71, 2.06, 11.23], "Ti79": [10.18, 1.33, 0.97], "Ti80": [6.61, 4.84, -0.17], "Ag108": [3.48, 4.68, 10.14]}}]}